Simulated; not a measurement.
{"what": "The passage of one Zr atom through monolayer 1H-MoSe₂ with O in place of one Se of the upper face.", "series": ["Metals through monolayer 1H-MoSe₂ with O in place of one Se of the upper face (the metal changes)", "Zr through openings in monolayer 1H-MoSe₂ (the opening changes)", "Zr through sheets with O in place of one chalcogen of the upper face (the sheet changes)"], "method": "Plane-wave PAW DFT in our DFT code, with a smooth cutoff about 540 eV, Gaussian smearing of 0.01 eV, a dipole correction and a search for lower electronic states at each minimum and top. Structures, and every value that names no other method, are from r²SCAN+rVV10 on Γ alone, at its own lattice constant. The values of HSE06+rVV10, rev-vdW-DF2, RPBE are single points at those structures, and not their own minima or saddles. HSE06's rVV10 has our DFT code's own fitted damping. RPBE has no dispersion. Each value under energies includes the change that r²SCAN+rVV10 gave on a Γ-centred 3×3 k-mesh. The periodic cell is neutral, with one guest, and the sheet free-standing, with no substrate, metal film or field. Energies are static, with no zero-point or thermal terms, and with collinear spin and no spin–orbit coupling.", "search": "The learned potential PET-MAD-S 1.6 proposed the structures: it dropped the atom on up to ten spots of each face (or of one, where they're alike) and put it at 16 random places in the sheet, all within 2.5 Å of the defect's middle, and relaxed 14 ways through, of which 3 had their minima relaxed in DFT. The minima and tops given here were then relaxed in r²SCAN+rVV10, with every atom free and the cell fixed, the tops by a climbing elastic band. The atom was also dropped into the widest channel in r²SCAN+rVV10 itself. The path is the lowest over all those hops, which may be joined through copies by symmetry. Hops that looked far lower than the highest weren't climbed. No path was tried on which the atom stays behind in place of one of the sheet's, so a lower route may exist.", "lab_check": "The barriers are unchecked, as we found no measured one for a metal's passage through a known opening. Against related measurements, mostly on supported sheets or bulk crystals, r²SCAN+rVV10 missed two of our marks. Taking a top under the free atom's energy plus 0.3 eV as passable, it gave 4 of 5 reported outcomes (3 of them inferred with DFT's help), but not the only one that was blocked, Au at bilayer silica. For K on graphene it gave a binding 46% (0.46 eV) stronger, and a height just over 7% lower, than those on graphite, against marks of 25% and 7%. It met our marks on 6 bond lengths in graphene's holes (1.2% off on average; 4 are EXAFS fits of N-doped carbon powders) and on adatoms' sites and magnetism (5 of 6 right, but not Co's site).", "known_errors": "The search can miss a lower path or minimum. A second one, with other random starts and twice the effort, moved 5 of 58 random cases' barriers by over 0.1 eV: one down by 0.4 eV (53%), and four up by 8 to 14%. Another learned potential led DFT to a barrier over 0.1 eV lower in 2 of 27 (by 4 to 5%), and to such a deeper minimum in 1 of 28 (by 7% of its binding). Cells about twice as large moved 10 barriers by 0.05 eV on average (1.5% of their mean, but 45% of the smallest), and their binding energies by up to 7%, though the cases that depend most on the k-mesh weren't among them. In 4 cases VASP, on the same structures, differed by up to 0.02 eV in the barrier (at most 8%) and up to 0.13 eV in the binding energy (29% of that one).", "definitions": "A minimum counts if the guest has pulled none of the sheet's atoms from its place and lies within 3.3 Å of the defect's axis, or else only where no other was found. A landing is the lowest such one that an atom dropped from that side relaxed into, which can lie within the sheet, or at which the proposed paths stopped at over 2.2 Å from the middle on that side, if the way from there has the same top. A barrier is the path's top over that landing, so it leaves out the energy to get away again afterwards. The binding energy is the free atom's and the empty sheet's, less that of the deepest minimum that counts, which needn't lie on the path. A height is over the sheet's middle plane, as that lies about the atom. The solid metal is hcp Zr.", "doubts": ["Some of these results are doubtful; see the notes after them."], "empty_sheet": {"cell": "Mo27Se53O1", "unstrained_lattice_constant_A": 3.304, "faces_are_alike": false, "widest_straight_channel_radius_to_the_nuclei_A": 1.83, "cell_moment_muB": {"r²SCAN+rVV10": 0.0, "HSE06+rVV10": 0.0, "rev-vdW-DF2": 0.0, "RPBE": 0.0}, "highest_filled_and_lowest_empty_level_from_the_upper_vacuum_eV": {"r²SCAN+rVV10": [-5.63, -4.09], "HSE06+rVV10": [-5.86, -3.95]}, "about": "This is the lowest form that was found from starts near the plain cut. One whose atoms have hopped to other sites could be lower.", "largest_move_as_the_opening_relaxed_A": 0.25}, "free_atom_moment_muB": {"r²SCAN+rVV10": 4.0, "HSE06+rVV10": 4.0, "rev-vdW-DF2": 2.0, "RPBE": 2.0}, "outcome": "A trap lies on the path, out of which the atom has to climb about 2.3 eV in r²SCAN+rVV10, more than the barrier from above. On the way from below the atom meets a trap, out of which it has to climb about 1.8 eV in r²SCAN+rVV10, more than the barrier from that side. The highest hop stays outside the sheet, on one face, so the crossing itself is easier than the barrier.", "energies": {"barrier_from_above_eV": {"r²SCAN+rVV10": 1.43, "HSE06+rVV10": 1.67, "rev-vdW-DF2": 1.41, "RPBE": 1.13}, "barrier_from_below_eV": {"r²SCAN+rVV10": 0.18, "HSE06+rVV10": 0.17, "rev-vdW-DF2": 0.11, "RPBE": 0.12}, "binding_energy_eV": {"r²SCAN+rVV10": 4.18, "HSE06+rVV10": 4.67, "rev-vdW-DF2": 4.45, "RPBE": 3.43}, "top_over_the_free_atom_eV": {"r²SCAN+rVV10": -2.24, "HSE06+rVV10": -2.47, "rev-vdW-DF2": -2.47, "RPBE": -1.8}, "top_over_the_deepest_minimum_eV": {"r²SCAN+rVV10": 1.94, "HSE06+rVV10": 2.2, "rev-vdW-DF2": 1.98, "RPBE": 1.63}, "deepest_minimum_over_the_solid_metal_eV": {"r²SCAN+rVV10": 1.78}, "top_over_the_solid_metal_eV": {"r²SCAN+rVV10": 3.71}, "deepest_minimum_over_an_adatom_on_the_perfect_sheet_eV": {"r²SCAN+rVV10": -1.8, "HSE06+rVV10": -2.09, "rev-vdW-DF2": -1.87, "RPBE": -1.55}, "top_over_an_adatom_on_the_perfect_sheet_eV": {"r²SCAN+rVV10": 0.14, "HSE06+rVV10": 0.1, "rev-vdW-DF2": 0.1, "RPBE": 0.08}}, "agreement": {"barrier_from_above": "The 4 functionals span 0.54 eV (38% of r²SCAN+rVV10's value), and agree on the sign.", "binding_energy": "The 4 functionals span 1.24 eV (30% of r²SCAN+rVV10's value), and agree on the sign.", "top_over_the_free_atom": "The 4 functionals span 0.67 eV (30% of r²SCAN+rVV10's value), and agree on the sign."}, "landing_from_above": {"height_A": 2.3, "nearest_neighbours_A": {"O": [2.05], "Se": [2.48, 2.59, 2.96], "Mo": [2.71, 3.18, 3.44]}, "guest_hirshfeld_moment_muB": 0.34, "guest_bader_charge_e": 1.63, "sheet_bonds_opened": ["Mo–Se from 2.54 to 3.52 Å"], "largest_move_of_a_sheet_atom_A": 0.77, "cell_moment_muB": {"r²SCAN+rVV10": 2.0, "HSE06+rVV10": 2.0, "rev-vdW-DF2": 0.0, "RPBE": 0.0}, "highest_filled_and_lowest_empty_level_from_the_upper_vacuum_eV": {"r²SCAN+rVV10": [-4.11, -3.8], "HSE06+rVV10": [-4.43, -3.67]}}, "landing_from_below": {"height_A": -3.28, "nearest_neighbours_A": {"Se": [2.56, 2.56, 2.57], "Mo": [3.28]}, "guest_hirshfeld_moment_muB": 1.84, "guest_bader_charge_e": 1.17, "largest_move_of_a_sheet_atom_A": 0.23, "cell_moment_muB": {"r²SCAN+rVV10": 4.0, "HSE06+rVV10": 4.0, "rev-vdW-DF2": 4.0, "RPBE": 4.0}, "highest_filled_and_lowest_empty_level_from_the_upper_vacuum_eV": {"r²SCAN+rVV10": [-4.51, -4.2], "HSE06+rVV10": [-4.69, -4.03]}}, "deepest_minimum": {"height_A": 2.04, "nearest_neighbours_A": {"O": [1.9], "Se": [2.61, 2.61], "Mo": [2.62, 3.38, 3.38]}, "guest_hirshfeld_moment_muB": 0.0, "guest_bader_charge_e": 1.71, "sheet_bonds_opened": ["Mo–O from 2.06 to 3.42 Å"], "largest_move_of_a_sheet_atom_A": 0.73, "cell_moment_muB": {"r²SCAN+rVV10": 0.0, "HSE06+rVV10": 0.0, "rev-vdW-DF2": 0.0, "RPBE": 0.0}, "highest_filled_and_lowest_empty_level_from_the_upper_vacuum_eV": {"r²SCAN+rVV10": [-4.4, -3.83], "HSE06+rVV10": [-4.59, -3.73]}}, "top_of_the_path": {"height_A": -3.22, "nearest_neighbours_A": {"Se": [2.52, 2.57, 2.57], "Mo": [3.26]}, "guest_hirshfeld_moment_muB": 1.43, "guest_bader_charge_e": 1.25, "sheet_bonds_opened": ["Mo–Se from 2.54 to 3.12 Å"], "largest_move_of_a_sheet_atom_A": 0.52, "cell_moment_muB": {"r²SCAN+rVV10": 2.0, "HSE06+rVV10": 4.0, "rev-vdW-DF2": 2.0, "RPBE": 2.0}, "highest_filled_and_lowest_empty_level_from_the_upper_vacuum_eV": {"r²SCAN+rVV10": [-4.52, -4.18], "HSE06+rVV10": [-4.63, -4.07]}, "energy_of_bending_the_sheet_alone_eV": 1.01}, "lower_minimum_with_an_atom_of_the_sheet_out_of_its_place": {"under_the_deepest_that_counts_eV": 0.29, "height_A": 2.18, "from_the_axis_A": 2.05, "nearest_neighbours_A": {"O": [2.26], "Se": [2.41, 2.67, 2.94], "Mo": [2.67, 2.98, 3.4]}, "sheet_bonds_opened": ["Mo–Se from 2.55 to 3.52 Å", "Mo–Se from 2.52 to 4.30 Å", "Mo–Se from 2.54 to 4.47 Å"]}, "path": {"about": "From above to below, in r²SCAN+rVV10, without the finer mesh. Energies count from the landing from above, and the images' include the smearing's entropy.", "steps": [{"minimum_eV": 0.0, "height_A": 2.3, "nearest_neighbours_A": {"O": [2.05], "Se": [2.48, 2.59, 2.96], "Mo": [2.71, 3.18, 3.44]}}, {"hop": "climbed", "top_eV": 0.0, "images_height_A": [2.3, 2.35, 2.17, 2.14, 2.18], "images_eV": [0.0, 0.0, -0.37, -0.73, -0.8], "images_cell_moment_muB": [2.0, 2.0, 0.0, 0.0, 0.0]}, {"minimum_eV": -0.8, "height_A": 2.18, "nearest_neighbours_A": {"O": [2.26], "Se": [2.41, 2.67, 2.94], "Mo": [2.67, 2.98, 3.4]}}, {"hop": "not climbed, as it looked far lower than the highest"}, {"minimum_eV": -0.5, "height_A": 2.04, "nearest_neighbours_A": {"O": [1.9], "Se": [2.61, 2.61], "Mo": [2.62, 3.38, 3.38]}}, {"hop": "climbed", "top_eV": 0.5, "images_height_A": [2.04, 1.58, 1.14, 0.72, 0.04, 0.22], "images_eV": [-0.5, -0.09, 0.32, 0.5, -0.09, 0.17], "images_cell_moment_muB": [0, 0, 0, 0, 0, 0], "its_dips_relaxed": [{"minimum_eV": -0.14, "height_A": -0.05, "nearest_neighbours_A": {"O": [2.02], "Mo": [2.54, 2.89, 2.89, 3.4, 3.4], "Se": [2.54, 2.85, 2.85, 2.96, 2.96]}}]}, {"minimum_eV": 0.17, "height_A": 0.22, "nearest_neighbours_A": {"O": [2.0], "Se": [2.6, 2.75, 2.79, 2.99], "Mo": [2.63, 2.63, 2.98, 3.17]}}, {"hop": "climbed", "top_eV": 1.35, "images_height_A": [0.22, -0.26, -0.94, -1.73, -1.85, -1.9, -2.24, -1.9, -2.72], "images_eV": [0.17, 0.02, 1.07, 1.35, 0.29, 0.68, -0.26, 0.68, -0.35], "images_cell_moment_muB": [0.0, 0.0, 0.0, 2.0, 0.0, 0.0, 0.0, 0.0, 2.0], "its_dips_relaxed": [{"minimum_eV": -0.14, "height_A": -0.04, "nearest_neighbours_A": {"O": [2.02], "Mo": [2.54, 2.89, 2.89, 3.4, 3.4], "Se": [2.54, 2.85, 2.85, 2.96, 2.96]}}, {"minimum_eV": -0.42, "height_A": -2.42, "nearest_neighbours_A": {"Se": [2.38, 2.84, 2.84], "Mo": [2.89, 2.89, 3.27]}}]}, {"minimum_eV": -0.35, "height_A": -2.72, "nearest_neighbours_A": {"O": [2.01], "Se": [2.36, 2.68, 2.68], "Mo": [3.13, 3.13]}}, {"hop": "not climbed, as it looked far lower than the highest"}, {"minimum_eV": -0.49, "height_A": -2.4, "nearest_neighbours_A": {"Se": [2.37, 2.77, 2.77], "Mo": [2.87, 2.88, 3.31]}}, {"hop": "climbed", "top_eV": 1.47, "images_height_A": [-2.4, -2.4, -2.42, -2.54, -2.63, -2.65, -2.81, -3.22, -3.28], "images_eV": [-0.49, -0.46, -0.24, 0.34, 1.09, 1.37, 1.34, 1.47, 1.29], "images_cell_moment_muB": [0.0, 0.0, 0.0, 0.0, 0.0, 2.0, 2.0, 2.0, 4.0]}, {"minimum_eV": 1.29, "height_A": -3.28, "nearest_neighbours_A": {"Se": [2.56, 2.56, 2.57], "Mo": [3.28]}}], "crosses_this_far_from_the_axis_A": 1.3, "higher_paths_tops_eV": [1.51, 1.51, 1.79]}, "structures": {"about": "Cartesian positions in Å, from r²SCAN+rVV10, of the guest and of 24 of the sheet's atoms about its way.", "cell": [[14.866, 8.583, 0.0], [-14.866, 8.583, 0.0], [0.0, 0.0, 17.0]], "empty": ["Mo 3.28 -1.89 -0.03", "Mo 1.55 0.89 -0.09", "Se 3.20 0.01 1.62", "Se 3.30 0.01 -1.68", "Mo -1.55 0.89 -0.10", "O 0.00 0.00 0.93", "Se 0.00 0.00 -1.90", "Se -1.61 2.77 1.62", "Se -1.66 2.85 -1.68", "Mo 0.00 3.79 -0.03", "Se 1.61 2.77 1.62", "Se 1.66 2.85 -1.68", "Mo -1.63 -4.75 0.00", "Se 0.00 -5.70 1.67", "Se 0.00 -5.73 -1.65", "Mo -3.28 -1.90 -0.03", "Se -1.59 -2.78 1.62", "Se -1.64 -2.86 -1.68", "Mo 1.63 -4.75 0.00", "Mo 0.00 -1.78 -0.10", "Se 1.59 -2.78 1.62", "Se 1.64 -2.86 -1.68", "Se -3.20 0.01 1.62", "Se -3.30 0.01 -1.68"], "landing_from_above": ["Zr -0.83 -1.03 2.25", "Mo 3.28 -1.88 -0.07", "Mo 1.67 1.00 -0.20", "Se 3.25 0.04 1.55", "Se 3.36 0.00 -1.78", "Mo -1.46 0.99 -0.11", "O 0.18 0.16 0.92", "Se 0.05 0.14 -1.97", "Se -1.57 2.84 1.61", "Se -1.68 2.89 -1.73", "Mo 0.02 3.82 -0.09", "Se 1.65 2.83 1.54", "Se 1.70 2.94 -1.78", "Mo -1.68 -4.83 0.11", "Se 0.02 -5.76 1.72", "Se -0.03 -5.70 -1.59", "Mo -3.38 -2.04 0.18", "Se -1.97 -3.23 2.12", "Se -1.65 -2.85 -1.49", "Mo 1.62 -4.74 0.05", "Mo 0.12 -1.62 -0.21", "Se 1.54 -2.69 1.60", "Se 1.66 -2.92 -1.73", "Se -3.16 0.00 1.81", "Se -3.26 -0.09 -1.54"], "landing_from_below": ["Zr -0.01 -2.04 -3.43", "Mo 3.30 -1.87 -0.04", "Mo 1.57 0.90 -0.11", "Se 3.20 0.01 1.61", "Se 3.32 0.03 -1.71", "Mo -1.56 0.91 -0.11", "O 0.01 0.00 0.85", "Se -0.02 0.14 -2.08", "Se -1.61 2.76 1.63", "Se -1.68 2.88 -1.68", "Mo 0.00 3.79 -0.02", "Se 1.61 2.76 1.62", "Se 1.67 2.87 -1.68", "Mo -1.63 -4.79 0.00", "Se 0.00 -5.71 1.67", "Se 0.00 -5.76 -1.66", "Mo -3.31 -1.87 -0.04", "Se -1.58 -2.77 1.56", "Se -1.69 -2.90 -1.69", "Mo 1.63 -4.78 -0.01", "Mo 0.00 -1.77 -0.16", "Se 1.58 -2.77 1.55", "Se 1.75 -2.94 -1.81", "Se -3.20 0.01 1.62", "Se -3.32 0.03 -1.70"], "deepest_minimum": ["Zr -0.96 0.56 2.07", "Mo 3.33 -1.92 -0.05", "Mo 1.70 0.86 0.01", "Se 3.38 -0.06 1.65", "Se 3.31 0.01 -1.69", "Mo -2.13 1.23 -0.17", "O 0.54 -0.31 1.30", "Se -0.18 0.10 -1.54", "Se -1.69 3.04 1.76", "Se -1.60 3.04 -1.76", "Mo 0.01 3.83 0.04", "Se 1.62 2.76 1.71", "Se 1.64 2.81 -1.60", "Mo -1.62 -4.74 0.05", "Se 0.04 -5.71 1.67", "Se -0.01 -5.71 -1.64", "Mo -3.31 -1.93 0.04", "Se -1.58 -2.78 1.71", "Se -1.62 -2.83 -1.60", "Mo 1.68 -4.78 -0.02", "Mo 0.10 -1.90 0.01", "Se 1.74 -2.90 1.65", "Se 1.65 -2.87 -1.69", "Se -3.48 -0.06 1.76", "Se -3.43 -0.13 -1.76"], "top_of_the_path": ["Zr 0.00 -1.89 -3.34", "Mo 3.29 -1.88 -0.05", "Mo 1.56 0.93 -0.17", "Se 3.18 0.02 1.59", "Se 3.31 0.03 -1.72", "Mo -1.55 0.93 -0.17", "O 0.00 -0.04 0.77", "Se 0.00 0.38 -2.26", "Se -1.60 2.75 1.60", "Se -1.69 2.92 -1.71", "Mo 0.00 3.80 -0.04", "Se 1.60 2.75 1.60", "Se 1.69 2.92 -1.71", "Mo -1.63 -4.80 0.03", "Se 0.00 -5.72 1.71", "Se 0.00 -5.76 -1.62", "Mo -3.29 -1.88 -0.05", "Se -1.61 -2.79 1.61", "Se -1.67 -2.93 -1.68", "Mo 1.63 -4.79 0.03", "Mo 0.00 -1.86 -0.08", "Se 1.61 -2.79 1.61", "Se 1.67 -2.92 -1.69", "Se -3.18 0.02 1.58", "Se -3.31 0.02 -1.72"]}, "notes_on_the_results": {"doubts": ["The top is a crossing of two electronic states, and not a smooth saddle. Other functionals would put that crossing elsewhere, so their single points there are probably too low."]}, "run_times": ["relaxation with r²SCAN+rVV10 in our DFT code (3 atoms): 7 s on 8 vCPUs (AMD EPYC).", "starting structures, relaxed by the learned potential PET-MAD-S 1.6 (81 atoms): 52 s on 4 vCPUs (AMD EPYC).", "r²SCAN+rVV10 relaxations in our DFT code, with searches for lower electronic states, 25 runs (81 to 82 atoms): 172 to 2,836 s each on 16 vCPUs (AMD EPYC, AMD EPYC 9755, Intel Xeon).", "a search for resting places and paths, by the learned potential PET-MAD-S 1.6 (82 atoms): 1,984 s on 8 vCPUs (AMD EPYC).", "r²SCAN+rVV10 climbing elastic band in our DFT code, with a search for lower electronic states at its top, 10 runs (82 atoms): 816 to 9,154 s each on 16 vCPUs (AMD EPYC, Intel Xeon).", "single points in our DFT code, with searches for lower electronic states, by r²SCAN+rVV10, rev-vdW-DF2, RPBE, 5 runs (1 to 82 atoms): 183 to 3,860 s each on 16 vCPUs (AMD EPYC, Intel Xeon).", "single points in our DFT code, with searches for lower electronic states, by r²SCAN+rVV10, rev-vdW-DF2, RPBE (82 atoms): 2,878 s on 32 vCPUs (Intel Xeon).", "HSE06+rVV10 single point in our DFT code, started from r²SCAN+rVV10's, with searches for lower electronic states, 4 runs (82 atoms): 71 to 153 s each on one H100.", "single points in our DFT code, with searches for lower electronic states, by r²SCAN+rVV10 (81 atoms): 373 s on 16 vCPUs (AMD EPYC 9755).", "HSE06+rVV10 single point in our DFT code, started from r²SCAN+rVV10's, with searches for lower electronic states, 2 runs (1 to 81 atoms): 20 to 54 s each on one H200.", "r²SCAN+rVV10 single points of the free atom in our DFT code, from 2 starts of its spin, with searches for lower electronic states (1 atoms): 683 s on 8 vCPUs (Intel Xeon).", "rev-vdW-DF2 single points of the free atom in our DFT code, from 2 starts of its spin, with searches for lower electronic states (1 atoms): 201 s on 8 vCPUs (AMD EPYC).", "RPBE single points of the free atom in our DFT code, from 2 starts of its spin, with searches for lower electronic states (1 atoms): 250 s on 8 vCPUs (Intel Xeon).", "HSE06+rVV10 single points of the free atom in our DFT code, from 2 starts of its spin, with searches for lower electronic states (1 atoms): 509 s on 8 vCPUs (AMD EPYC).", "r²SCAN+rVV10 relaxation of the solid metal in our DFT code (2 atoms): 24 s on 8 vCPUs (AMD EPYC)."]}